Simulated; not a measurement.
{"formula": "Sr3CaCu2O6", "space_group": "Cm", "property": "magnetic ordering temperature, exchange couplings and magnons", "method": {"name": "r²SCAN linear response, with a classical Monte Carlo", "program": "The DFT code and UppASD 6.0.2", "known_error": "On insulators it came within a fifth of the measured ordering temperature for 10 of 16 in our first test, but within a quarter for only 3 of 11 in a second, where it gave 0.5 to 5 times the measured one."}, "notes": ["The spins are turned slightly, with all the electrons free to relax, and the energy is mapped on E = −Σ J e·e over pairs of unit vectors, so a positive J favours parallel spins.", "The response is on a k-mesh of 75 points, with 252 empty bands and a smearing of 0.05 eV.", "The response leaves out the U with which the crystal was relaxed.", "The Curie–Weiss temperature is much rougher than an ordering temperature, and can have the wrong sign where couplings compete.", "A coupling's neighbours are the number of such pairs that an atom of its first site has, on average.", "With the same couplings, quantum spins S would have mean-field and Curie–Weiss temperatures (S + 1)/S times as large as these classical ones.", "On Cu, r²SCAN's magnons are probably too high, as Sr₂CuO₂Cl₂'s are by over half.", "An element's sites are numbered as they come in the structure.", "The remaining notes are on the crystal's structure and ground state.", "In our tests on ten oxides and oxychlorides of divalent Cu, the gap in r²SCAN with a U missed measured ones by 0.4 eV on average, and was from 1.0 too narrow to 0.4 too wide.", "r²SCAN+U can choose the wrong magnetic order, or give one to a crystal that really has none."], "caution": "Some of these results are doubtful; see the notes after them.", "values": {"neel_temperature_K": null, "mean_field_temperature_K": 470, "curie_weiss_temperature_K": -353, "model_keeps_the_order": true, "magnon_bandwidth_meV": 494, "fastest_magnon_speed_km_per_s": 280, "mean_spins_with_what_they_induce_μB": {"Cu1": 0.58, "Cu2": 0.56}, "chief_couplings": [{"pair": "Cu1–Cu2", "distance_Å": 3.32, "neighbours": 1, "spins": "opposed", "J_meV": -0.7}, {"pair": "Cu1–Cu2", "distance_Å": 3.56, "neighbours": 1, "spins": "opposed", "J_meV": -0.7}, {"pair": "Cu1–Cu1", "distance_Å": 3.88, "neighbours": 2, "spins": "opposed", "J_meV": -51.7}, {"pair": "Cu1–Cu1", "distance_Å": 6.8, "neighbours": 2, "spins": "parallel", "J_meV": -0.07}, {"pair": "Cu1–Cu1", "distance_Å": 6.8, "neighbours": 2, "spins": "opposed", "J_meV": -0.03}, {"pair": "Cu1–Cu1", "distance_Å": 7.76, "neighbours": 2, "spins": "parallel", "J_meV": 7.5}, {"pair": "Cu2–Cu2", "distance_Å": 3.88, "neighbours": 2, "spins": "opposed", "J_meV": -52.3}, {"pair": "Cu2–Cu2", "distance_Å": 7.76, "neighbours": 2, "spins": "parallel", "J_meV": 8.1}]}, "structure": {"cell": {"a": 13.03, "b": 3.88, "c": 6.883, "beta": 105.29}, "sites": [["Sr", "2a", 0, 0, 0], ["Sr", "2a", 0.0019, 0, 0.4969], ["Sr", "2a", 0.2969, 0, 0.6467], ["Ca", "2a", 0.2966, 0, 0.1463], ["Cu", "2a", 0.6493, 0, 0.3142], ["Cu", "2a", 0.6502, 0, 0.8319], ["O", "2a", 0.1524, 0, 0.3158], ["O", "2a", 0.1529, 0, 0.8335], ["O", "2a", 0.4903, 0, 0.2434], ["O", "2a", 0.4938, 0, 0.7445], ["O", "2a", 0.8049, 0, 0.3894], ["O", "2a", 0.8048, 0, 0.9124]], "relaxed_in": "r²SCAN+U (U = 3 eV on Cu)", "starting_structure": "a calculated one from the Materials Project"}, "ground_state": {"method": "r²SCAN+U", "program": "dft", "energy_above_hull_meV_per_atom": 11, "magnetic_order": "antiferromagnetic"}, "notes_on_the_results": {"notes": ["In this calculation it is an insulator.", "All of one atom's couplings add up to: Cu1 +120, Cu2 +122 meV. In such a sum each counts as positive where it favours this order. The model fades them out between 7 and 14 Å, and each sum is of the faded ones, though the chief couplings are given whole. In the model, parallel spins lie 106 meV per spin above this order, with the structure held.", "In the model this order is stable against every small turn, so no spiral, canting or other order lies lower.", "In a classical Monte Carlo (UppASD) it orders at 65 K, against 470 K in mean field. Its couplings of over a twentieth of the strongest join the spins only into chains. The Monte Carlo's figure then rests on what little holds the order together, and on the shape of the sample that was simulated, so it isn't given as a value. Whether and where the real crystal orders would also depend on quantum fluctuations and on the anisotropy, which is left out.", "The magnons are from linear spin-wave theory without anisotropy. The long waves' speed in the slowest direction couldn't be settled."]}, "run_times": {"this_property": ["r²SCAN single point (24 atoms, 48 k-points, spin-polarised, light settings): 36 s on 16 vCPUs (AMD EPYC).", "r²SCAN single point with exchange couplings (24 atoms, 75 k-points, spin-polarised): 13 min on 16 vCPUs (AMD EPYC).", "UppASD, classical Heisenberg Monte Carlo temperature scan with the model's ground state and spin waves (4 spins and 272 couplings per cell, supercells of some thousands of spins): 14 s on 16 vCPUs (Intel Xeon).", "Together these used 3.8 vCPU-hours."]}}